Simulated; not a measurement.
{"material": "amorphous SrZrO₃ on GaN", "family": "amorphous insulators on GaN and silicon carbide", "design": {"channel": "GaN", "host": "Sr", "guest": "Zr", "share": 0.5, "nitrogen": 0}, "what": "band alignment of amorphous SrZrO₃ on GaN(0001)", "method": "The line-up is the mean of 10 stacks in r²SCAN, and the insulator's edges are the median of 6 vibrating cells in dielectric-dependent PBE0. All were quenched with the learned potential PET-MAD. The channel's edges are HSE06's, with spin–orbit coupling. The code is our DFT code, but for the channel's lattice and spin–orbit shift and the permittivity, which are VASP's. The interfaces are abrupt, with no interlayer. A stack has a gap if r²SCAN gives it over 0.3 eV at its one k-point. The others are averaged in, and the barriers are unsound if they are the majority. The optical permittivity is from r²SCAN in VASP.", "check_against_measurements": {"summary": "Barriers for holes were compared with 18 photoemission values from three groups, mostly of simple oxides on GaN. A change of insulator within one group's values was 0.63 eV off, against 1.03 eV for predicting no change, but among the metal oxides alone it was hardly better than predicting no change. Barriers for electrons failed the same check (1.6 eV off, no better than no change), and oxynitrides, the interface's own dipole and the other properties are unchecked.", "properties": {"barrier for holes": {"bar": "missed, with an error in a change of 0.63 eV, where 0.5 was allowed and predicting no change gives 1.03", "least_change_taken_as_resolved": "0.65 eV"}}, "failed": {"barrier for electrons": "an error in a change of 1.63 eV, against a bar of 0.50 and 1.60 for predicting no change"}}, "known_limit": "Against 12 measured cases on GaN and SiC, ten of this method's conduction edges were within about 0.8 eV, as often high as low. MgO's was about 3 eV too low, and that of an oxide of Al and Ti 1.5 eV too high. So a change in the barrier for electrons between insulators was no better than predicting none.", "caveats": ["By our own rule, a cell is partly crystallised if its cations' strongest Bragg peak is over half a perfect crystal's. Glassy ones have 0.15 to 0.4 of it, and some lie between.", "The hybrid's gaps of these glasses can miss those of real films by about 2 eV either way. Silica's is 9.9 eV against a measured 8.9 (Afanas'ev and Stesmans, 2000), and MgO's barriers on GaN are 2.3 eV for holes and 0.1 for electrons, against a measured 1.2 and 2.8 (Supardan and colleagues, 2019)."], "against_photoemission": "This very pair wasn't compared. In the check's ZrO₂ on GaN, the insulator's conduction edge over the channel's valence edge is 0.32 eV below one group's measured value, and the barrier for holes is 0.75 eV above one group's measured value. This design may miss by another amount.", "percent_of_stacks_with_a_gap": 100.0, "channel_gap_ev": 3.154, "values": {"electron_barrier_ev": 1.607, "hole_barrier_ev": 0.844, "insulator_gap_ev": 5.605, "density_g_cm3": 4.592, "optical_permittivity": 3.536}, "standard_errors_of_sampling": {"electron_barrier_ev": 0.114, "hole_barrier_ev": 0.103, "insulator_gap_ev": 0.063, "density_g_cm3": 0.068, "optical_permittivity": 0.052}, "partly_crystallised_but_counted_with_the_rest": {"stacks": "0 of 10", "cells_of_the_glass": "1 of 6"}, "definitions": "The barrier for holes is the channel's valence edge less the insulator's, and that for electrons is the insulator's conduction edge less the channel's. By our own rule, the glass's valence edge passes over one filled level for every 20 anions, which in oxides usually puts it 0.2 to 0.7 eV under the highest, and with nitrogen can put it further. Its conduction edge passes over up to as many empty levels that are spread over fewer than ten atoms.", "run_times": ["r²SCAN and HSE06 on the channel's crystal in our DFT code (4 atoms): 11 s on 16 vCPUs (Intel Xeon).", "melt, quench and vibrations of the glass with PET-MAD, 6 runs (100 atoms): 1,918 to 2,003 s each on 4 vCPUs (AMD EPYC).", "r²SCAN relaxation of the glass in our DFT code, 6 runs (100 atoms): 253 to 902 s each on 16 vCPUs (AMD EPYC, Intel Xeon).", "levels of the glass in our DFT code, once with HSE06 and twice with dielectric-dependent PBE0, 6 runs (100 atoms): 263 to 706 s each on 16 vCPUs (AMD EPYC, Intel Xeon).", "melt and quench of the insulator on the channel with PET-MAD, 10 runs (282 atoms): 787 to 1,663 s each on 16 vCPUs (AMD EPYC, Intel Xeon).", "r²SCAN relaxation of the stack in our DFT code, 10 runs (372 atoms): 418 to 1,068 s each on 16 vCPUs (AMD EPYC, Intel Xeon)."]}